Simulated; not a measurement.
{"formula": "Mg2Pt3Al", "space_group": "Cmmm", "property": "optical response and colour of a metal", "method": {"name": "r²SCAN", "program": "dft", "known_error": "In our tests on 21 metals, its reflectance near 633 nm missed the measured one by 4 percentage points in the median, but by 19 to 28 in copper, TiN and AuAl₂, and in an earlier test by 38 in VN."}, "notes": ["The spectrum is that of independent particles, without local fields or spin–orbit coupling. The free electrons' damping isn't calculated, but taken as 0.1 eV. The transitions between bands are smeared by 0.1 eV, and their lifetimes, which would smooth peaks and dips, are left out.", "A reflectance is a flat surface's at normal incidence, and the colour is that of its mirror reflection in daylight. They and ε are means over polarisations. The film is free-standing and has that mean ε, and the sunlight is AM1.5G. The sphere is far smaller than the wavelength, and a value for a range is a mean over photon energy.", "The lowest plasmon is taken as the first energy at which ε₁ rises through zero with an ε₂ under 2, or under 5 if that zero is sharp. The strongest peak of energy loss can lie far higher. Over 8 eV ε₁ often grazes zero, so the plasmon can be many eV wide, and another zero could have counted. Its energy hasn't been tested against measurement."], "structure": {"cell": {"a": 4.129, "b": 12.398, "c": 7.063}, "sites": [["Mg", "2a", 0, 0, 0], ["Mg", "2d", 0, 0, 0.5], ["Mg", "4i", 0, 0.3329, 0], ["Pt", "4l", 0, 0.5, 0.2623], ["Pt", "8n", 0, 0.169, 0.2699], ["Al", "4j", 0, 0.335, 0.5]], "relaxed_in": "r²SCAN", "starting_structure": "a calculated one from the Alexandria database"}, "values": {"unscreened_plasma_energy_of_free_electrons_eV": 6.61, "least_unscreened_plasma_energy_over_polarisations_eV": 5.77, "polarisation_of_plasmon_and_onset": "along c", "lowest_plasmon_eV": 18.63, "interband_onset_eV": null, "reflectance_percent": {"450 nm": 55, "550 nm": 54, "633 nm": 60, "650 nm": 61}, "permittivity_at_633_nm": {"ε1": -6.3, "ε2": 15}, "interband_ε2": {"0.5 eV": 23, "0.75 eV": 26, "1 eV": 29, "1.25 eV": 20, "1.5 eV": 16, "2 eV": 14, "3 eV": 11, "5 eV": 5.2}, "plasmonic_quality_−ε1/ε2_at_633_nm": 0.42, "colour_CIELAB": {"L*": 80, "a*": 3, "b*": 1, "C*": 3}, "sunlight_absorbed_by_an_opaque_piece_percent": 34, "daylight_through_a_10_nm_film_percent": 29, "width_of_hyperbolic_range_eV": 0.0, "absorption_of_a_small_sphere_in_water_um2_per_um3": {"400 to 700 nm": 18, "700 to 1350 nm": 5.2}, "mean_interband_ε2_from_800_to_2500_nm": 23}, "ground_state": {"method": "r²SCAN", "program": "dft", "energy_above_hull_meV_per_atom": 0, "magnetic_order": "none"}, "notes_on_the_results": {"notes": ["The free electrons' plasma energy is 6.61 eV (5.9 along a, 5.8 along b and 7.9 along c). The plasmon is given for light polarised along c, where the crystal conducts best. That polarisation's ε₁ first rises through zero at 4.98 eV, but with an ε₂ of 3.8 that is too damped to count as a plasmon. With such a loss a zero counts only if its width is under a fifth of its energy, and this one's width is 2.34 eV. The lowest zero that is sharp, or has little loss, is the plasmon at 18.63 eV.", "For light polarised along c, the ε₂ of the transitions between bands is already over 1 at 0.3 eV, the lowest energy that is looked at, so no onset is given. A clear window, in which it stays under 1 just above the plasmon, is looked for only where the plasmon lies under 5 eV.", "At 633 nm, by axis, ε is −3.0 + 17i along a, −3.4 + 16i along b and −12 + 12i along c. Depending on the polarisation, it reflects 55% along a, 55% along b and 71% along c, a contrast of 16 points.", "The absorption of a small sphere of it in water has no strong, clear peak between 0.5 and 5 eV, but rises to 73 μm² per μm³ by 5 eV. The sphere's plasmon needs ε₁ near −3.5 and a small ε₂.", "From 4.98 eV to 7.59 eV, ε₁ is negative for one polarisation and positive for another. But to count as hyperbolic it has to be larger in size than ε₂ in both, and no such range is 0.05 eV wide. Within that stretch it comes nearest at 5.09 eV, where ε is −0.40 + 5.7i along a, −0.54 + 5.9i along b and 0.35 + 3.9i along c."]}, "run_times": {"this_property": ["r²SCAN single point with independent-particle optics (12 atoms, 324 k-points, 165 bands, k·p interpolation between the k-points): 3.5 min on 4 vCPUs (AMD EPYC)."]}}